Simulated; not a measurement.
{"formula": "Li4AmSb2", "space_group": "R-3m", "property": "Bader charges", "method": {"name": "r²SCAN, with Bader's analysis of the density", "program": "our DFT code", "known_error": "In our tests on over 100 crystals, our DFT code's and VASP's mean charges of an element differed by 0.01 e in the median, and by about 0.3 e at most, in perchlorates, where our DFT code's match a calculation with all the electrons."}, "notes": ["A Bader charge is not an oxidation state: in a salt it's usually smaller, and in an alloy it also counts how the atoms share the space.", "Our own script averages the atoms' charges, and gives any maximum of the density on a bond between two like atoms of a non-metal or metalloid to those atoms.", "Electrons between the atoms, as in an electride, count as an atom's unless the density has a maximum there.", "The values leave out spin–orbit coupling.", "The remaining notes are on the crystal's structure and ground state.", "Nearly all the compounds of Am from which the hull is built are copies of like elements' compounds, so a missing competing phase is likelier than usual.", "A partly filled 5f shell has several states in r²SCAN, and a calculation can end in one that is up to 0.1 eV per atom above the lowest, with another gap and another ranking of the magnetic orders. In our tests, r²SCAN's volumes for metals with moments on americium ran from 4 to 15% too large. In our tests against measurement, r²SCAN bound trivalent americium too weakly, by about 0.8 eV for each Am atom, and tetravalent by 0.4. So it can make americium divalent where it really isn't.", "The ground state's moments on americium are the spins alone, without the orbital moments that spin–orbit coupling brings. In trivalent americium, the usual kind, the orbital moment cancels the spin, so americium may really have no moment.", "DFT can miss strong correlation in the 5f bands of americium, so the real states at the Fermi level may be quite different.", "r²SCAN can give a metal moments that are too large, or that the real one lacks, and can choose the wrong order."], "structure": {"cell": {"a": 4.669, "c": 24.738}, "sites": [["Li", "6c", 0, 0, 0.1364], ["Li", "6c", 0, 0, 0.425], ["Am", "3a", 0, 0, 0], ["Sb", "6c", 0, 0, 0.2512]], "relaxed_in": "r²SCAN", "starting_structure": "a guess, made by putting other elements into another crystal's structure, with its cell estimated from like compounds, by learned potentials and a fit to DFT's volumes"}, "values": {"mean_charges_e": {"Li": 0.86, "Am": 1.19, "Sb": -2.31}, "mean_basin_volumes_Å3": {"Li": 4.1, "Am": 26.4, "Sb": 56.5}}, "ground_state": {"method": "r²SCAN", "program": "our DFT code", "energy_above_hull_meV_per_atom": 13, "magnetic_order": "ferromagnetic"}, "notes_on_the_results": {"notes": ["The remaining notes are on the crystal's structure and ground state.", "Spin–orbit coupling takes the ground state's density of states at the Fermi level from 0.12 to 0.41 per eV per atom."]}, "run_times": {"this_property": ["Our DFT code, r²SCAN single point with Bader charges (7 atoms, 578 k-points, spin-polarised): 25 s on 4 vCPUs (AMD EPYC)."]}}